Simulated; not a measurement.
{"formula": "Zn1.5Mg0.5PN3", "space_group": "Cmc2_1", "property": "random alloy", "of": {"alloy": "(Zn1-xMgx)2PN3", "x": 0.25}, "method": {"name": "r²SCAN on a special quasirandom cell of 120 atoms, at 0 K and without the entropy of mixing; the gap is HSE06's without spin–orbit coupling, self-consistent on one k-point, plus what a dense mesh adds in the end members, and with degenerate band edges averaged", "program": "The DFT code, and icet 4.0 for the arrangement", "known_error": "In our tests on crystals other than halides to which it gave 4 to 6 eV, HSE06 missed 14 measured band gaps by 0.4 eV on average, nearly always too narrow, and 28 edges of absorption by as much, either way; in 15 alloys, mostly of tetrahedral semiconductors, its bowing was 0.2 eV off on average."}, "notes": ["The distances are means over each shared site's 4 nearest atoms.", "The formation energy is relative to hcp Zn, hcp Mg, black P (measured enthalpies usually start from red P or else from white P, which lies higher) and N₂ molecules.", "Coordinates of k are in the reciprocal axes of the conventional cell."], "structure": {"cell": {"a": 9.415, "b": 5.488, "c": 4.893}, "sites": [[{"Zn": 0.75, "Mg": 0.25}, "8b", 0.1648, 0.1608, 0], ["P", "4a", 0, 0.3396, 0.493], ["N", "4a", 0, 0.3829, 0.8408], ["N", "8b", 0.1434, 0.1963, 0.4121]], "relaxed_in": "r²SCAN", "starting_structure": "one between the relaxed Zn2PN3 and Mg2PN3, both begun in the structure of Zn2PN3, which is a calculated one from the Materials Project"}, "values": {"band_gap_eV": 4.41, "band_gap_with_spin_orbit_eV": 4.41, "gap_type": "indirect", "valence_top_at": "near k = (0, 0, 0.48)", "conduction_bottom_at": "Γ", "least_direct_gap_at_the_points_calculated_eV": 5.29, "bowing_at_this_x_eV": 0.34, "end_members_gaps_in_this_structure_eV": {"Zn2PN3": 4.17, "Mg2PN3": 5.07}, "mixing_energy_meV_per_atom": 0.3, "interaction_parameter_eV_per_shared_site": 0.006, "formation_energy_eV_per_atom": -0.691, "density_g_per_cm3": 4.81, "volume_Å3_per_atom": 10.53, "volume_above_vegards_law_percent": 0.0, "mean_nearest_neighbour_distances_Å": {"Zn–N": 2.04, "Mg–N": 2.07}}, "ground_state": {"method": "r²SCAN", "program": "dft", "energy_above_hull_meV_per_atom": 0}, "notes_on_the_results": {"notes": ["The bowing is of the gap from near k = (0, 0, 0.48) to Γ, which is 4.27 eV in Zn2PN3 and 5.07 in Mg2PN3.", "The structure is the supercell's average, in Zn2PN3's symmetry, and the atoms lie up to 0.12 Å from its sites. A learned potential took the relaxation's first steps, and DFT finished it."]}, "run_times": {"this_property": ["r²SCAN single point, 2 runs (12 atoms): 10 s (72 k-points, spin-polarised) and 14 s (300 k-points) on 4 vCPUs (AMD EPYC).", "r²SCAN relaxation (12 atoms, 72 k-points, 6 steps): 11 s on 4 vCPUs (AMD EPYC).", "r²SCAN single point with band energies, 3 runs (12 atoms, 72 k-points): from 7 s (bands at 23 k-points) to 13 s (bands at 101 k-points) on 4 vCPUs (AMD EPYC), summing to 27 s.", "The learned potential PET-MAD, first guess at the structure, which DFT may not use (12 atoms): 20 s on 4 vCPUs (AMD EPYC).", "r²SCAN single point, 5 runs (12 atoms): from 9 s (72 k-points, spin-polarised) to 11 s (80 k-points) on 4 vCPUs (AMD EPYC), summing to 51 s.", "r²SCAN relaxation, 3 runs (12 atoms): from 7 s (48 k-points, 2 steps) to 11 s (48 k-points, 7 steps) on 4 vCPUs (AMD EPYC), summing to 28 s.", "r²SCAN relaxation (120 atoms, 2×2×2 k-mesh, 4 steps): 53 s on 16 vCPUs (AMD EPYC).", "r²SCAN single point with band energies, 5 runs (12 atoms): from 6 s (10 k-points, bands at 5 k-points) to 14 s (72 k-points, bands at 96 k-points) on 4 vCPUs (AMD EPYC), summing to 44 s.", "r²SCAN single point with band energies (120 atoms, 1 k-point, bands at 5 k-points): 26 s on 16 vCPUs (AMD EPYC).", "The learned potential PET-MAD, relaxations of the shaken end members, with the choice of their supercell (120 atoms): 58 s on 4 vCPUs (AMD EPYC).", "HSE06 single point with band energies, 4 runs (12 atoms, bands at 5 k-points): from 11 s (48 k-points) to 14 s (10 k-points) on 16 vCPUs (AMD EPYC), summing to 49 s.", "icet and the learned potential PET-MAD, search for a special quasirandom structure, and its relaxation to start DFT from (120 atoms): 64 s on 4 vCPUs (AMD EPYC).", "r²SCAN+SOC single point with band energies, 2 runs (12 atoms, 10 k-points, bands at 5 k-points): 12 to 13 s each on 4 vCPUs (AMD EPYC).", "HSE06 single point with unfolded bands (120 atoms, 1 k-point, bands at 4 k-points): 24 min on 16 vCPUs (AMD EPYC).", "Together these used 7.5 vCPU-hours.", "Its runs, timed or not, include those on its pure end members."]}}